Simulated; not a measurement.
{"formula": "K6TeO6", "space_group": "R-3", "property": "relaxed structure and formation energy", "method": {"name": "r²SCAN", "program": "dft", "known_error": "On oxides and halides in our tests, it missed measured formation enthalpies by 0.07 eV per atom and volumes by 1% on average. Its competing phases and elements may have used any of our builds. Put on one zero, their energies agreed within 0.13 meV per atom in nine of ten, but about one magnetic run in fifty ended in another state."}, "notes": ["The values with spin–orbit coupling rest on a further run, with no atom moved. All the others leave it out.", "The hull is built from a list of measured and predicted phases of these elements, in the same method. Most of those were relaxed by a learned potential and then loosely by DFT, which in a few left the potential's cell as it was.", "The formation energy is relative to bcc K, trigonal Te and O₂ molecules.", "The gap in r²SCAN is typically 20 to 30% too narrow, by our tests."], "caution": "Some of these results are doubtful; see the notes after them.", "values": {"formation_energy_eV_per_atom": -1.523, "energy_above_hull_meV_per_atom": 7, "cohesive_energy_eV_per_atom": 3.4, "band_gap_eV": 2.35, "gap_is_direct": false, "least_direct_gap_eV": 2.38, "density_g_per_cm3": 3.3, "volume_Å3_per_atom": 17.75, "magnetic_order": "none", "formation_energy_with_spin_orbit_eV_per_atom": -1.517, "band_gap_with_spin_orbit_eV": 2.35, "least_direct_gap_with_spin_orbit_eV": 2.38, "dimensions_of_bonding": 3, "is_polar": false, "nearest_neighbours_Å": {"Te–O": 1.98, "K–O": 2.6}, "neighbours": {"K": "5 O (4 at 2.60 to 2.66 and 1 at 3.00 Å)", "Te": "6 O at 1.98 Å [TeO₆ octahedron]", "O": "1 Te at 1.98 Å and 5 K (4 at 2.60 to 2.66 and 1 at 3.00 Å)"}, "shortest_distances_of_other_pairs_Å": {"K–K": 3.23}, "lowest_mixture_of_other_formulas": [{"formula": "K4TeO5", "space_group": "I4", "share_of_atoms": 0.769, "formation_energy_eV_per_atom": -1.6, "structure_is_from": "OQMD"}, {"formula": "K2O", "space_group": "Fm-3m", "share_of_atoms": 0.231, "formation_energy_eV_per_atom": -1.167, "structure_is_from": "the Materials Project"}], "energy_above_that_mixture_meV_per_atom": -23}, "structure": {"cell": {"a": 10.014, "c": 7.971}, "sites": [["K", "18f", 0.0476, 0.2601, 0.6613], ["Te", "3a", 0, 0, 0], ["O", "18f", 0.0342, 0.1756, 0.1435]], "relaxed_in": "r²SCAN", "before_relaxation": {"source": "a calculated one, made by putting other elements into a structure from the Materials Project or the Crystallography Open Database and relaxing it with the learned potential PET-OMat", "space_group": "R-3", "cell": {"a": 10.047, "c": 8.638}, "sites": [["K", "18f", 0.0512, 0.2558, 0.6756], ["Te", "3a", 0, 0, 0], ["O", "18f", 0.0396, 0.1794, 0.1346]]}}, "notes_on_the_results": {"notes": ["DFT reaches this structure both by itself and after a learned potential has taken the relaxation's first steps. No distortion of lower symmetry was looked for, except any that an order of spins or orbitals brings, so the crystal may be unstable against one.", "The crystal lies 7 meV per atom above another structure of this formula, one built by analogy with a form of K₄Na₂TeO₆, in space group P2_1/c. That structure has a formation energy of −1.530 eV per atom and 16.6 Å³ per atom, and is listed with 26 atoms in its primitive cell. On its own mesh of k-points, that structure's gap is 2.8 eV in r²SCAN.", "No moments survive from a start with parallel spins.", "The band gap is indirect, from the zone-boundary point k = (0, 1, 0.5) to Γ. The least direct gap lies at Γ. Here k is in the reciprocal axes of the conventional cell."]}, "run_times": {"relaxation_and_ground_state": ["The learned potential PET-MAD, first guess at the structure, which DFT may not use (13 atoms): 17 s on 4 vCPUs (AMD EPYC).", "r²SCAN single point, 4 runs (13 atoms): from 6 s (3×3×3 k-mesh) to 22 s (54 k-points, spin-polarised) on 4 vCPUs (Intel Xeon), summing to 68 s.", "r²SCAN relaxation, 3 runs (13 atoms): from 9 s (3×3×3 k-mesh, 2 steps) to 25 s (54 k-points, 7 steps) on 4 vCPUs (Intel Xeon), summing to 46 s.", "r²SCAN single point with band energies, 2 runs (13 atoms, 54 k-points): 9 s (bands at 13 k-points) and 17 s (bands at 53 k-points) on 4 vCPUs (Intel Xeon).", "r²SCAN+SOC single point with band energies (13 atoms, 3×3×3 k-mesh, bands at 8 k-points): 9 s on 16 vCPUs (Intel Xeon).", "Together these used 13 vCPU-minutes."]}}